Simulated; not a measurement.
{"formula": "Cd2TeSe", "space_group": "P-4m2", "property": "core-level shift in X-ray photoemission", "of": {"line": "Cd 3d", "reference": "cadmium, in space group 194"}, "method": {"name": "r²SCAN without spin–orbit coupling, with a core electron taken out of one atom in a supercell of 32 atoms, and the valence electrons relaxed (ΔSCF). Our own script subtracts the reference crystal's result", "program": "VASP 6.6.1, with our DFT code and pydefect 0.10.1 for a charged supercell's images", "known_error": "In our tests on 31 lines of mostly covalent crystals with a gap and no oxygen or halogen, it missed the measured shifts by 0.3 eV on average, usually too high, and by about 0.9 in diamond, AlN and ZnS, while in ionic oxides most shifts were about 1 eV too high."}, "notes": ["The hole leaves the supercell charged. The screening part includes a correction of +0.29 eV for its periodic images, with the electrons' permittivity of 7.1 that our DFT code gives in r²SCAN.", "Counted from the valence band's top, as the known error's measurements of such crystals are too, a shift tells as much of that top as of the atom's charge. Counted from the Fermi level, as most spectra are, the line would lie higher by up to that top's real distance from the conduction band. The top is r²SCAN's, whose error differs between kinds of state, so a small shift between two crystals with unlike tops may be the functional's.", "If the valence band's top is mainly of the p states of Te, spin–orbit coupling would raise it, and the shift with it, by tenths of an eV.", "A positive shift is a higher binding energy than the reference's. The initial-state part is from the level's depth in the ground state, and the screening part is positive where the hole is screened less well than in the reference. Satellites, vibrations and surfaces are left out.", "The level's depth is from the crystal's own cell, and the screening part from two runs of the supercell with the same settings, with the hole and without. There the hole's atom is a species of its own, and the others may have softer PAW files.", "The reference was calculated at its measured structure.", "The remaining notes are on the crystal's structure and ground state.", "Without spin–orbit coupling, a narrow gap in r²SCAN+rVV10 of a compound of Sb, Te, Hg or Tl can be too wide as well as too narrow.", "With spin–orbit coupling a gap in r²SCAN+rVV10 is usually too narrow, so it needn't be nearer the real one than the gap without."], "values": {"binding_energy_from_the_valence_band_top_eV": 404.51, "binding_energy_shift_eV": -0.69, "initial_state_part_eV": -1.59, "screening_part_eV": 0.89, "counted_from": "the valence band's top", "reference_counted_from": "the Fermi level"}, "structure": {"cell": {"a": 4.47, "c": 6.284}, "sites": [["Cd", "2g", 0, 0.5, 0.2679], ["Te", "1a", 0, 0, 0], ["Se", "1c", 0.5, 0.5, 0.5]], "relaxed_in": "r²SCAN+rVV10", "starting_structure": "a calculated one from the Materials Project"}, "ground_state": {"method": "r²SCAN+rVV10", "program": "our DFT code", "energy_above_hull_meV_per_atom": 15, "magnetic_order": "none"}, "run_times": {"this_property": ["Our DFT code, r²SCAN DFPT permittivity and Born charges with their ground state (4 atoms, 256 k-points, 864-point k-mesh for the density and further k-points of its own for the field's response): 53 s on 4 vCPUs (AMD EPYC).", "pydefect, image-charge correction: 2 s on 4 vCPUs (AMD EPYC).", "Its runs, timed or not, include those on its reference."]}}